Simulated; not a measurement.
{"material": "amorphous SiO₂/largely crystalline HfO₂ with an oxide layer of 50% Ce and 50% Nb", "family": "dipole layers between amorphous silica and largely crystalline hafnia", "design": {"dopant": "Nb", "codopant": "Ce", "share": 50}, "added_cations_1e14_per_cm2": {"Ce": 3.63, "Nb": 3.63}, "method": "Learned potentials made this structure. NEP89 quenched the two films, and PET-MAD relaxed them, and then, with every mass set to 25 u, melted the middle of the stack at 5000 K, held it at 3200 K for 4.5 ps, cooled it to 1400 K in 9 ps and then to 100 K, and relaxed it. r²SCAN at 500 eV (PAW, Γ point, dipole correction) then relaxed it for up to 12 steps, towards 0.12 eV/Å. Atoms tagged 0 stayed where the potentials put them, and those tagged 2 moved as one body. The undoped stacks' and crystalline oxides' values were calculated beforehand in the DFT code, with the same PAW files. A threshold shift is the vacuum step of a blank, which is the same stack with a layer of HfO₂, less this stack's.", "check_against_measurements": "This method missed its check: for six elements, differences between mean shifts were 0.32 V off, where 0.25 was allowed and predicting no change gives 0.44. That supports a large change's direction, and not its size. The other quantities are unchecked. No measured shift was compared for Ce. No measured shift was compared for Nb.", "limits": "There is no silicon channel, gate metal or fixed charge, and the layer was put at the interface by hand. The potentials have no explicit long-range electrostatics. PET-MAD's energies favour large dipoles more than r²SCAN's do, so it probably exaggerates differences between layers. The slab's free faces can set its gap. The melt's height is fixed by an assumed volume for each oxide, which the added thickness mostly repeats.", "note": "This is one small glass. Its step scatters from glass to glass by 0.6 to 1.2 V, depending on the layer, so only the mean of many is a prediction. A state's shares are as the DFT code divides it among the atoms, and another division would give other shares.", "zero_of_the_shifts": "The blank only adds HfO₂ to HfO₂, which should shift nothing, yet its vacuum step lies 0.26 ± 0.05 V from that of the stack with no layer, for an unknown cause. So the zero of these shifts is unsure by about that much, and those from the blank were mostly more negative than the measured ones.", "threshold_shift_of_all_cells_V": {"mean": -0.477, "standard_error": 0.052, "cells": 123, "mean_from_the_stack_with_no_layer": -0.204}, "r2SCAN": {"vacuum_step_hafnia_less_silica_eV": -0.883, "slab_gap_eV": 1.813, "highest_filled_state_shares": {"Si": 0.0, "O": 0.93, "Hf": 0.03, "Nb": 0.0, "Ce": 0.03}, "lowest_empty_state_shares": {"Si": 0.0, "O": 0.04, "Hf": 0.0, "Nb": 0.0, "Ce": 0.95}, "threshold_shift_V": -1.092, "largest_force_left_eV_per_angstrom": 0.733, "dopants": {"Ce": {"effective_coordination_number": 5.51, "oxygen_bond_angstrom": 2.23, "share_of_its_oxygens_on_Si": 0.4, "share_of_its_oxygens_on_Hf": 0.45}, "Nb": {"effective_coordination_number": 5.78, "oxygen_bond_angstrom": 1.989, "share_of_its_oxygens_on_Si": 0.13, "share_of_its_oxygens_on_Hf": 0.65}}, "Si_O_Si_bridges": 42, "oxygens_on_one_Si": 12, "O_O_bonds": 0}, "structure_from_the_learned_potentials": {"cell_angstrom": [10.5, 10.5, 29.0], "elements": "Si Si O O O Si O Si Si O O Si O O Si O O O O O O Si O O Si Si Si Si O O O Si O O O O Si O Si O O O O O Si O O O Si O O Si O Si O O Si O O O Si O Si O O O O O Si O Si O O O O Hf O Hf O Hf O O Hf O Hf Hf O O Hf O O O Hf O Hf O Hf O O O Hf O Hf O Hf Hf O Hf O O O O O O O O O O O O Hf O O O O Hf Hf O O Hf O O O Hf Hf Hf O Hf O O Hf O O O O O O O O O O O O O Nb Ce Nb O Ce Nb O Nb O Ce O Ce O O O O", "tags": "01101100010001111011011010111101100111011111110010010011101000001100010021211111222212222112121221111122111221211121212122121212122221222111221111111111111111111111111111", "positions_angstrom": [[5.265, 9.789, 6.064], [7.461, 5.811, 9.211], [0.325, 4.718, 18.234], [4.364, 3.748, 6.469], [8.61, 5.312, 10.226], [3.619, 4.908, 13.101], [2.082, 4.79, 7.12], [4.171, 7.804, 8.078], [0.012, 1.104, 6.791], [5.805, 0.758, 12.824], [4.382, 6.175, 7.797], [0.307, 8.926, 5.8], [2.952, 1.602, 7.274], [10.482, 4.094, 13.94], [8.722, 8.941, 10.896], [9.246, 6.406, 14.414], [6.528, 6.844, 13.346], [5.263, 8.869, 7.442], [10.389, 3.772, 11.198], [7.142, 9.026, 10.476], [6.665, 4.502, 8.59], [5.511, 9.033, 10.466], [1.813, 2.935, 9.0], [0.81, 10.486, 5.903], [0.621, 4.514, 12.471], [8.231, 9.89, 6.036], [10.055, 0.838, 12.226], [5.794, 6.61, 11.921], [4.683, 5.417, 11.944], [2.62, 10.087, 12.378], [0.596, 0.721, 8.289], [5.594, 4.069, 15.157], [0.307, 6.096, 12.279], [3.448, 6.298, 5.428], [4.139, 8.991, 5.138], [5.156, 8.193, 11.841], [2.447, 0.868, 11.382], [8.308, 2.829, 9.473], [2.056, 1.378, 8.607], [2.095, 8.518, 16.752], [9.408, 8.248, 9.606], [5.155, 0.095, 10.427], [6.471, 6.485, 10.38], [4.38, 3.795, 14.072], [9.461, 3.989, 9.884], [3.692, 1.875, 11.673], [1.498, 8.148, 5.008], [10.365, 4.466, 8.596], [10.042, 7.176, 13.206], [6.758, 9.815, 5.378], [2.825, 8.132, 7.219], [6.615, 3.019, 9.305], [8.307, 6.558, 7.889], [2.994, 7.885, 5.611], [4.395, 8.204, 9.596], [2.616, 0.479, 9.805], [5.242, 1.384, 11.455], [8.932, 0.849, 6.428], [9.274, 10.44, 11.117], [9.318, 9.075, 5.11], [3.603, 5.219, 6.689], [0.397, 2.699, 6.681], [4.455, 2.186, 7.076], [5.073, 0.924, 6.239], [6.123, 2.595, 10.807], [2.24, 4.293, 12.472], [5.297, 2.321, 8.475], [10.45, 8.149, 7.218], [1.056, 3.74, 7.789], [3.311, 6.201, 13.981], [9.045, 8.014, 8.047], [8.076, 9.159, 7.469], [2.06, 5.648, 23.932], [9.058, 6.662, 16.947], [9.056, 5.648, 23.928], [8.781, 3.002, 14.484], [7.258, 4.72, 18.347], [3.802, 5.945, 19.883], [5.532, 0.334, 15.668], [9.242, 8.399, 18.52], [9.049, 2.838, 23.988], [2.054, 0.397, 23.938], [0.307, 1.689, 23.566], [0.311, 0.436, 21.982], [9.046, 3.38, 18.529], [9.062, 9.527, 22.468], [9.06, 0.399, 23.94], [0.306, 3.162, 22.18], [3.808, 6.938, 23.564], [7.354, 2.166, 18.28], [5.513, 7.085, 20.074], [5.557, 8.088, 23.991], [7.298, 6.044, 19.871], [5.553, 0.397, 23.924], [10.354, 5.453, 16.057], [7.315, 0.43, 21.982], [2.058, 4.275, 22.461], [9.105, 4.494, 20.268], [2.029, 4.56, 20.307], [3.761, 9.988, 18.281], [5.615, 3.402, 18.585], [3.917, 2.126, 18.432], [9.053, 4.273, 22.462], [7.294, 5.684, 21.982], [0.362, 5.936, 19.886], [3.818, 0.689, 19.91], [0.425, 9.828, 18.505], [5.551, 4.278, 22.465], [2.06, 2.84, 23.989], [9.108, 7.012, 20.101], [2.058, 8.09, 23.99], [9.079, 1.944, 12.838], [7.283, 7.638, 18.458], [8.786, 9.393, 16.838], [7.312, 8.408, 22.179], [6.749, 10.279, 18.162], [5.553, 5.646, 23.943], [2.166, 9.801, 20.322], [3.796, 0.428, 21.977], [5.693, 1.834, 20.117], [5.558, 9.519, 22.461], [5.55, 2.838, 23.989], [0.476, 7.373, 18.405], [3.809, 8.404, 22.171], [8.926, 1.785, 20.098], [3.803, 1.688, 23.558], [2.035, 3.32, 18.557], [3.805, 3.152, 22.163], [5.373, 3.087, 16.437], [7.307, 6.937, 23.566], [0.311, 8.408, 22.169], [0.312, 5.685, 21.977], [7.3, 3.158, 22.17], [0.294, 0.768, 19.863], [0.31, 6.942, 23.56], [2.059, 9.526, 22.463], [3.812, 5.681, 21.98], [5.479, 8.573, 18.582], [2.063, 1.826, 20.037], [8.826, 9.791, 20.12], [7.303, 1.691, 23.56], [9.063, 8.088, 23.992], [0.096, 10.383, 13.407], [8.372, 1.388, 15.574], [5.597, 8.167, 16.436], [7.41, 9.251, 14.721], [2.268, 2.834, 16.61], [0.22, 2.204, 18.419], [3.764, 7.399, 18.322], [0.709, 7.96, 14.046], [3.822, 4.642, 18.358], [9.283, 3.776, 16.367], [9.085, 8.076, 12.235], [2.106, 7.119, 20.113], [7.423, 10.492, 16.213], [5.427, 9.402, 13.872], [1.728, 9.591, 14.041], [1.969, 0.425, 15.257], [3.465, 6.889, 15.983], [2.036, 8.58, 18.6], [7.032, 3.878, 14.425], [7.285, 0.776, 19.792], [5.572, 9.812, 20.315], [3.632, 1.407, 16.296], [5.533, 5.584, 15.757], [7.304, 7.017, 15.653], [5.556, 4.55, 20.323], [0.952, 1.439, 11.591], [1.766, 5.729, 16.183], [3.512, 8.796, 14.49]]}, "structure_after_r2SCAN": {"cell_angstrom": [10.5, 10.5, 29.0], "elements": "Si Si O O O Si O Si Si O O Si O O Si O O O O O O Si O O Si Si Si Si O O O Si O O O O Si O Si O O O O O Si O O O Si O O Si O Si O O Si O O O Si O Si O O O O O Si O Si O O O O Hf O Hf O Hf O O Hf O Hf Hf O O Hf O O O Hf O Hf O Hf O O O Hf O Hf O Hf Hf O Hf O O O O O O O O O O O O Hf O O O O Hf Hf O O Hf O O O Hf Hf Hf O Hf O O Hf O O O O O O O O O O O O O Nb Ce Nb O Ce Nb O Nb O Ce O Ce O O O O", "tags": "01101100010001111011011010111101100111011111110010010011101000001100010021211111222212222112121221111122111221211121212122121212122221222111221111111111111111111111111111", "positions_angstrom": [[5.265, 9.789, 6.064], [7.457, 5.818, 9.151], [0.075, 4.731, 17.886], [4.364, 3.748, 6.469], [8.544, 5.266, 10.198], [3.481, 5.018, 12.8], [2.082, 4.79, 7.12], [4.171, 7.804, 8.078], [0.012, 1.104, 6.791], [5.447, 1.423, 13.05], [4.382, 6.175, 7.797], [0.307, 8.926, 5.8], [2.952, 1.602, 7.274], [10.294, 4.092, 13.814], [8.644, 8.974, 10.814], [9.203, 6.491, 14.255], [6.637, 6.459, 13.059], [5.263, 8.869, 7.442], [10.298, 3.701, 11.13], [7.086, 9.142, 10.316], [6.665, 4.502, 8.59], [5.48, 9.055, 10.5], [1.816, 2.934, 8.993], [0.81, 10.486, 5.903], [0.464, 4.52, 12.368], [8.231, 9.89, 6.036], [9.999, 0.832, 12.159], [5.774, 6.516, 11.737], [4.584, 5.382, 11.631], [2.658, 10.469, 12.637], [0.596, 0.721, 8.289], [5.521, 4.259, 14.866], [0.15, 6.082, 12.085], [3.448, 6.298, 5.428], [4.139, 8.991, 5.138], [5.216, 8.121, 11.824], [2.393, 0.988, 11.38], [8.29, 2.783, 9.366], [2.056, 1.378, 8.607], [1.683, 8.69, 16.249], [9.388, 8.226, 9.597], [5.098, 0.081, 10.93], [6.432, 6.573, 10.191], [4.202, 3.966, 13.888], [9.405, 3.957, 9.821], [3.556, 2.145, 11.433], [1.498, 8.148, 5.008], [10.365, 4.466, 8.596], [9.96, 7.206, 13.013], [6.758, 9.815, 5.378], [2.825, 8.132, 7.219], [6.622, 3.022, 9.254], [8.307, 6.558, 7.889], [2.994, 7.885, 5.611], [4.328, 8.343, 9.58], [2.606, 0.473, 9.827], [5.113, 1.67, 11.51], [8.932, 0.849, 6.428], [9.276, 10.427, 11.027], [9.318, 9.075, 5.11], [3.603, 5.219, 6.689], [0.397, 2.699, 6.681], [4.455, 2.186, 7.076], [5.073, 0.924, 6.239], [6.13, 2.672, 10.766], [2.085, 4.312, 12.358], [5.297, 2.321, 8.475], [10.45, 8.149, 7.218], [1.056, 3.74, 7.789], [3.23, 6.399, 13.533], [9.045, 8.014, 8.047], [8.076, 9.159, 7.469], [1.734, 5.68, 23.534], [8.687, 6.486, 16.687], [8.73, 5.68, 23.53], [8.565, 2.932, 14.3], [6.942, 4.658, 18.033], [3.471, 5.964, 19.484], [5.149, 0.447, 15.483], [8.898, 8.381, 18.1], [8.723, 2.871, 23.59], [1.729, 0.43, 23.54], [-0.019, 1.722, 23.168], [-0.015, 0.468, 21.584], [8.714, 3.357, 18.206], [8.737, 9.559, 22.07], [8.735, 0.431, 23.542], [-0.02, 3.194, 21.782], [3.482, 6.97, 23.166], [7.036, 2.13, 17.966], [5.157, 7.089, 19.69], [5.232, 8.12, 23.593], [6.994, 6.042, 19.486], [5.228, 0.429, 23.526], [10.146, 5.394, 15.841], [6.99, 0.463, 21.584], [1.733, 4.307, 22.063], [8.806, 4.539, 19.888], [1.717, 4.6, 19.915], [3.426, 9.827, 18.041], [5.287, 3.389, 18.261], [3.565, 2.064, 17.856], [8.728, 4.305, 22.064], [6.968, 5.716, 21.584], [0.058, 5.992, 19.494], [3.499, 0.712, 19.479], [0.042, 9.838, 18.044], [5.225, 4.31, 22.067], [1.734, 2.872, 23.591], [8.823, 7.051, 19.7], [1.732, 8.122, 23.592], [8.936, 1.91, 12.658], [6.966, 7.609, 18.152], [8.294, 9.06, 16.256], [6.987, 8.44, 21.781], [6.581, 10.206, 17.845], [5.227, 5.678, 23.545], [1.726, 9.837, 19.891], [3.47, 0.461, 21.579], [5.309, 1.841, 19.717], [5.233, 9.551, 22.063], [5.225, 2.87, 23.591], [0.168, 7.378, 17.938], [3.483, 8.436, 21.773], [8.62, 1.802, 19.77], [3.477, 1.72, 23.16], [1.73, 3.328, 18.212], [3.479, 3.184, 21.765], [5.24, 3.267, 16.122], [6.981, 6.969, 23.168], [-0.015, 8.44, 21.771], [-0.013, 5.717, 21.579], [6.975, 3.19, 21.772], [-0.025, 0.749, 19.469], [-0.015, 6.974, 23.162], [1.734, 9.558, 22.065], [3.486, 5.713, 21.582], [5.168, 8.555, 18.224], [1.784, 1.84, 19.663], [8.545, 9.816, 19.74], [6.978, 1.724, 23.162], [8.737, 8.12, 23.594], [0.016, 10.49, 13.436], [8.036, 1.316, 15.367], [5.425, 8.326, 16.135], [6.894, 9.424, 14.197], [1.878, 3.24, 16.184], [-0.076, 2.203, 18.07], [3.418, 7.355, 17.856], [0.652, 8.041, 13.704], [3.523, 4.603, 18.013], [9.028, 3.701, 16.126], [8.905, 8.099, 12.149], [1.791, 7.199, 19.688], [6.98, 10.437, 15.873], [4.921, 9.84, 13.516], [1.537, 9.664, 14.293], [1.806, 0.697, 15.301], [3.286, 6.923, 15.608], [1.7, 8.655, 18.175], [6.902, 3.919, 14.13], [6.982, 0.775, 19.45], [5.294, 9.844, 19.93], [3.359, 2.064, 15.566], [5.415, 5.75, 15.461], [7.188, 7.188, 15.239], [5.227, 4.574, 19.951], [0.864, 1.451, 11.504], [1.528, 5.89, 15.753], [3.293, 8.846, 14.351]]}, "run_times": ["melt and quench of 2 cells with the learned potential PET-MAD, 64 runs (170 atoms): 2,594 to 6,460 s each on 4 vCPUs (AMD EPYC, Intel Xeon).", "r²SCAN relaxation, 128 runs (170 atoms): 470 to 13,228 s each on 16 vCPUs (AMD EPYC, Intel Xeon).", "HSE06 single point, 4 runs (170 atoms): 803 to 1,091 s each on 16 vCPUs (AMD EPYC)."]}